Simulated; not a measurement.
{"guest": "S", "face": "MnP-type RhSi(011)", "about": "S in place of Si, from the face inwards. That bears on whether it gathers at the face of a growing film of RhSi, or is buried in it. The face was cut from the crystal with a = 5.57, b = 3.11, c = 6.39 Å, with Si outermost.", "method": "Plane-wave PAW DFT in VASP 6.6.1, with its usual datasets at 450 eV. rev-vdW-DF2 made the structures, from the proposals of the learned potential PET-MAD. RPBE, BEEF-vdW and r²SCAN+rVV10 are single points on those, with all lengths scaled to each one's own lattice. The face is an ideal one, in a small cell with no other defect, and energies are electronic unless they say otherwise. The slab is Rh32Si32, 9.8 Å thick with its lowest 20 atoms held, in a cell of 0.79 nm² by 23.6 Å. Its k-mesh is 3×3 for structures and 4×4 shifted for energies, which are extrapolated from a Gaussian smearing of 0.2 eV, and have a dipole correction. The slab's runs have no spin, and each state was tested for a magnet from one start in rev-vdW-DF2. Against rev-vdW-DF2's, lengths are +0.8% in RPBE, +0.5% in BEEF-vdW, -0.5% in r²SCAN+rVV10. The guest is counted from H2S less H2, in the gas, and the atom that it replaces from solid Si, which needn't be in equilibrium with this compound.", "search": "One Si atom was replaced in each of 4 of its planes. At each site, PET-MAD relaxed 32 starts up to 1.5 Å off the site, and DFT the lowest one or two that stayed within 2.4 Å of it and left the other atoms on theirs. Any structure in which whole planes of the film had slid was set aside, even if lower, since these values are for the unfaulted film. The guest may be lower between the atoms, on top of the face, or where a neighbour has filled the site, none of which is sought here, and nor is any barrier.", "known_errors": ["Our check against measurements, mostly quoted ones, had only lone atoms in pure metals, with no halogen and only two on a lattice site. It added the interstitials' zero-point energies. For the deepest H's energy against the enthalpy of solution in the bulk, in 14 cases (H), rev-vdW-DF2 was off by a mean 0.11 eV (24% of their mean size), and by 21% in the changes between them, which met our mark. The first figure is 42% in RPBE, 52% in BEEF-vdW and 23% in r²SCAN+rVV10. For the face's state against the deepest, beside the enthalpy of segregation, in 15 cases (C, S, Si and H), rev-vdW-DF2 was off by a mean 0.29 eV (23% of their mean size), and by 56% in the changes between them, which missed our mark. The first figure is 25% in RPBE, 25% in BEEF-vdW and 30% in r²SCAN+rVV10. Those on a lattice site were off by 0.70 eV (50%) and 0.75 eV (79%), against measurements that we had marked beforehand as weak.", "In random samples, the differences between a case's states and tops moved by a mean 0.01 eV (1% of their mean size) and at most 0.10 eV, in 174 cases, with two more k-points each way in rev-vdW-DF2. Lone atoms' formation energies then moved by a mean 0.01 eV (1% of their mean size) and at most 0.14 eV, in 171 cases. The Bader charges' grid wasn't tested.", "Our DFT code, a second code with its own datasets, differed on the energies between states and tops by a mean 0.02 eV (1% of their mean size) and at most 0.14 eV, in 122 cases, and in r²SCAN+rVV10 by a mean 0.02 eV (1% of their mean size) and at most 0.15 eV, in 122 cases. It didn't repeat the formation energies.", "On lattice sites, a larger slab moved those differences in rev-vdW-DF2 by a mean 0.11 eV (13% of their mean size) and at most 0.53 eV, in 18 cases, and the formation energies by a mean 0.09 eV (5% of their mean size) and at most 0.59 eV, in 20 cases.", "Between the atoms, a larger slab moved those differences in rev-vdW-DF2 by a mean 0.08 eV (4% of their mean size) and at most 0.37 eV, in 9 cases, and the formation energies by a mean 0.05 eV (4% of their mean size) and at most 0.20 eV, in 9 cases.", "With three times the starts, on the same potential, 1 of 119 states and 1 of 15 tops were new or over 0.05 eV lower."], "sites": [{"site_under_the_outermost_atoms_Å": 0.0, "the_guest_lies": "in the site", "formation_energy_eV": {"rev-vdW-DF2": -0.27, "RPBE": 0.27, "BEEF-vdW": -0.11, "r²SCAN+rVV10": -0.19, "range": "0.54 eV, 257% of their mean size", "signs": "differ"}, "energy_over_that_at_4.2_Å_eV": {"rev-vdW-DF2": -1.32, "RPBE": -1.42, "BEEF-vdW": -1.43, "r²SCAN+rVV10": -1.43, "range": "0.11 eV, 8% of their mean size", "signs": "agree"}, "in_rev-vdW-DF2": {"move_off_the_site_Å": 0.31, "height_over_the_clean_face's_outermost_atoms_Å": 0.31, "nearest_neighbours_Å": {"Rh": [2.45, 2.47, 2.49, 2.51], "Si": [2.64]}, "bader_charge_e": -0.44, "largest_move_of_a_film_atom_Å": 0.07, "it_and_its_neighbours_Å": "S 0.00 0.00 0.31; Rh 2.24 0.49 -0.56; Rh -2.26 0.48 -0.57; Rh -0.14 2.25 -0.76; Rh 1.05 -1.99 -0.80; Si -1.27 -1.58 -1.37"}}, {"site_under_the_outermost_atoms_Å": 1.4, "the_guest_lies": "beside or over the vacancy, rather than in it", "formation_energy_eV": {"rev-vdW-DF2": 0.75, "RPBE": 1.07, "BEEF-vdW": 0.71, "r²SCAN+rVV10": 0.71, "range": "0.36 eV, 44% of their mean size", "signs": "agree"}, "energy_over_that_at_4.2_Å_eV": {"rev-vdW-DF2": -0.3, "RPBE": -0.62, "BEEF-vdW": -0.61, "r²SCAN+rVV10": -0.53, "range": "0.32 eV, 62% of their mean size", "signs": "agree"}, "in_rev-vdW-DF2": {"move_off_the_site_Å": 1.72, "height_over_the_clean_face's_outermost_atoms_Å": 0.34, "nearest_neighbours_Å": {"Si": [2.38], "Rh": [2.4, 2.41, 2.45, 2.7]}, "bader_charge_e": -0.56, "largest_move_of_a_film_atom_Å": 0.97, "it_and_its_neighbours_Å": "S 0.00 0.00 0.34; Si 1.32 1.50 -0.96; Rh -2.19 -0.47 -0.50; Rh 0.24 -2.27 -0.44; Rh -0.98 2.06 -0.53; Rh 2.43 -0.49 -0.73"}}, {"site_under_the_outermost_atoms_Å": 2.6, "the_guest_lies": "in the site", "formation_energy_eV": {"rev-vdW-DF2": 1.42, "RPBE": 2.09, "BEEF-vdW": 1.73, "r²SCAN+rVV10": 1.66, "range": "0.67 eV, 39% of their mean size", "signs": "agree"}, "energy_over_that_at_4.2_Å_eV": {"rev-vdW-DF2": 0.37, "RPBE": 0.4, "BEEF-vdW": 0.4, "r²SCAN+rVV10": 0.42, "range": "0.05 eV, 13% of their mean size", "signs": "agree"}, "in_rev-vdW-DF2": {"move_off_the_site_Å": 0.05, "height_over_the_clean_face's_outermost_atoms_Å": -2.54, "nearest_neighbours_Å": {"Rh": [2.33, 2.38, 2.42, 2.43, 2.47, 2.47], "Si": [2.75]}, "bader_charge_e": -0.33, "largest_move_of_a_film_atom_Å": 0.14, "it_and_its_neighbours_Å": "S 0.00 0.00 -2.54; Rh 0.25 1.15 -0.54; Rh -1.01 -1.30 -0.82; Rh -0.97 2.08 -3.29; Rh 0.11 -2.30 -3.31; Rh 2.24 -0.45 -3.47; Rh -2.26 -0.42 -3.45; Si 1.31 1.68 -4.27"}}, {"site_under_the_outermost_atoms_Å": 4.2, "the_guest_lies": "in the site", "formation_energy_eV": {"rev-vdW-DF2": 1.05, "RPBE": 1.69, "BEEF-vdW": 1.32, "r²SCAN+rVV10": 1.24, "range": "0.64 eV, 48% of their mean size", "signs": "agree"}, "in_rev-vdW-DF2": {"move_off_the_site_Å": 0.14, "height_over_the_clean_face's_outermost_atoms_Å": -4.21, "nearest_neighbours_Å": {"Rh": [2.4, 2.41, 2.45, 2.47, 2.49, 2.53], "Si": [2.77, 2.81]}, "bader_charge_e": -0.4, "largest_move_of_a_film_atom_Å": 0.19, "it_and_its_neighbours_Å": "S 0.00 0.00 -4.21; Rh -0.20 -1.16 -6.30; Rh 0.95 -2.07 -3.42; Rh -0.14 2.33 -3.48; Rh 2.23 0.45 -3.26; Rh -2.26 0.47 -3.28; Rh 1.10 1.33 -6.06; Si -1.34 -1.66 -2.46; Si -2.47 -0.76 -5.34"}}], "doubts": ["Some of these results are doubtful; see the notes after them."], "notes_on_the_results": {"doubts": ["The state at 4.2 Å may be a magnet, as its test with spin gave no usable energy."]}, "run_times": ["rev-vdW-DF2 single points on a crystal at several volumes in VASP, 2 runs (2 to 8 atoms): 395 to 872 s each on 16 vCPUs (AMD EPYC).", "RPBE single points on a crystal at several volumes in VASP, 2 runs (2 to 8 atoms): 23 to 295 s each on 16 vCPUs (AMD EPYC).", "BEEF-vdW single points on a crystal at several volumes in VASP, 2 runs (2 to 8 atoms): 395 to 846 s each on 16 vCPUs (AMD EPYC).", "r²SCAN+rVV10 single points on a crystal at several volumes in VASP, 2 runs (2 to 8 atoms): 367 to 819 s each on 16 vCPUs (AMD EPYC).", "a search with the learned potential PET-MAD, 5 runs (64 atoms): 43 to 62 s each on 16 vCPUs (AMD EPYC).", "rev-vdW-DF2 relaxation of a slab in VASP, with the learned potential PET-MAD choosing the steps, 6 runs (64 atoms): 753 to 1,569 s each on 16 vCPUs (AMD EPYC, Intel Xeon).", "rev-vdW-DF2 single point on a slab in VASP, with Bader's charges by critic2, 5 runs (64 atoms): 649 to 794 s each on 16 vCPUs (AMD EPYC).", "RPBE, BEEF-vdW and r²SCAN+rVV10 single points on a slab in VASP, 5 runs (64 atoms): 2,163 to 4,105 s each on 16 vCPUs (AMD EPYC).", "rev-vdW-DF2 test for spin in VASP, 5 runs (64 atoms): 1,634 to 6,530 s each on 16 vCPUs (AMD EPYC, Intel Xeon).", "rev-vdW-DF2 relaxation of a molecule, and its single points in four functionals, in VASP, 2 runs (2 to 3 atoms): 132 to 206 s each on 16 vCPUs (AMD EPYC)."]}